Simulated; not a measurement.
{"series": "Ions by the loss of Br from VOₙBr, in the gas", "what_changes": "the number of O ligands, n", "about": "These values are gathered from the members' own records, and the series may have further members that aren't given here. A pair of members is compared in the methods that have both. The methods disagree on it if two put it in opposite orders, each by more than any stated margin, and it's otherwise too close to tell if one is within that margin. Signs are counted likewise. A percentage is null where the mean size is within the margin. Agreement between methods doesn't show that they're right.", "quantities": [{"quantity": "the threshold at 0 K of dissociative attachment, with the electron on what is lost, in eV", "methods_and_checks": ["A threshold is the least energy that an electron has to bring for the parts at rest, with no barrier or resonance calculated, and a negative one means that the step gives out energy. Single points in PySCF, in a triple-zeta basis with diffuse functions (quadruple zeta for CCSD(T)), on ωB97X-D3(BJ) structures, with a shared spin–orbit shift and, unless the value is vertical, zero-point energy. A member may never have been made. Each ion has the lowest form that any start reached. Other isomers weren't searched for, and may lie lower. Thresholds of attachment aren't checked against measurements."], "members": [{"member": "e⁻ + VBr → V + Br⁻", "note": "The methods disagree on the spin of V: the sextet is lower in PBE0-D3(BJ) and r²SCAN-D4, by up to 0.53 eV. The relaxed V is taken as the quartet in every method.", "ωB97M-V": 0.36, "PBE0-D3(BJ)": 0.83, "r²SCAN-D4": 1.02, "B2GP-PLYP-D3(BJ)": 0.36, "CCSD(T)": 0.29}, {"member": "e⁻ + VOBr → VO + Br⁻", "ωB97M-V": 0.6, "PBE0-D3(BJ)": 0.44, "r²SCAN-D4": 0.35, "B2GP-PLYP-D3(BJ)": 0.61, "CCSD(T)": 0.58}, {"member": "e⁻ + VO2Br → VO2 + Br⁻", "note": "ωB97M-V is 0.48 eV from CCSD(T) for this value, so the main value is unsure.", "ωB97M-V": 0.16, "PBE0-D3(BJ)": 0.29, "r²SCAN-D4": 0.54, "B2GP-PLYP-D3(BJ)": 1.01, "CCSD(T)": 0.63}], "agreement": {"margin": 0.05, "all methods": {"on_each_member's_sign": {"agree": 3, "disagree": 0}, "on_each_pair's_order": {"agree": 0, "disagree": 3}}, "PBE0-D3(BJ) against ωB97M-V": {"on_each_member's_sign": {"agree": 3, "disagree": 0}, "on_each_pair's_order": {"agree": 2, "disagree": 1}, "mean_difference": 0.147, "mean_absolute_difference_as_percent_of_the_mean_size": 67.9, "mean_absolute_difference_in_changes_between_members_as_percent_of_their_mean_size": 143.2}, "r²SCAN-D4 against ωB97M-V": {"on_each_member's_sign": {"agree": 3, "disagree": 0}, "on_each_pair's_order": {"agree": 1, "disagree": 2}, "mean_difference": 0.263, "mean_absolute_difference_as_percent_of_the_mean_size": 115.2, "mean_absolute_difference_in_changes_between_members_as_percent_of_their_mean_size": 206.8}, "B2GP-PLYP-D3(BJ) against ωB97M-V": {"on_each_member's_sign": {"agree": 3, "disagree": 0}, "on_each_pair's_order": {"agree": 1, "disagree": 2}, "mean_difference": 0.287, "mean_absolute_difference_as_percent_of_the_mean_size": 76.8, "mean_absolute_difference_in_changes_between_members_as_percent_of_their_mean_size": 193.2}, "CCSD(T) against ωB97M-V": {"on_each_member's_sign": {"agree": 3, "disagree": 0}, "on_each_pair's_order": {"agree": 1, "disagree": 1, "too_close_to_tell": 1}, "mean_difference": 0.127, "mean_absolute_difference_as_percent_of_the_mean_size": 50.0, "mean_absolute_difference_in_changes_between_members_as_percent_of_their_mean_size": 122.7}}}, {"quantity": "the threshold at 0 K of dissociative ionisation, in eV", "methods_and_checks": ["A threshold is the least energy that an electron has to bring for the parts at rest, with no barrier or resonance calculated, and a negative one means that the step gives out energy. Single points in PySCF, in a triple-zeta basis with diffuse functions (quadruple zeta for CCSD(T)), on ωB97X-D3(BJ) structures, with a shared spin–orbit shift and, unless the value is vertical, zero-point energy. A member may never have been made. Each ion has the lowest form that any start reached. Other isomers weren't searched for, and may lie lower. The check that follows covers only the members that are marked as within it. On 16 measured thresholds of dissociative ionisation (of halomethanes, three hydrides and three carbonyls), ωB97M-V is off by a mean of 0.25 eV (2.1%), which passes the limit of 3% that was set beforehand, as do its trends."], "members": [{"member": "e⁻ + VBr → V⁺ + Br + 2 e⁻", "note": "The spin–orbit shift, which is only rough for a transition metal's ions, is 0.15 eV for this value.", "ωB97M-V": 10.22, "PBE0-D3(BJ)": 10.46, "r²SCAN-D4": 10.72, "B2GP-PLYP-D3(BJ)": 10.27, "CCSD(T)": 10.41}, {"member": "e⁻ + VOBr → VO⁺ + Br + 2 e⁻", "ωB97M-V": 11.04, "PBE0-D3(BJ)": 11.16, "r²SCAN-D4": 11.28, "B2GP-PLYP-D3(BJ)": 11.07, "CCSD(T)": 11.11}, {"member": "e⁻ + VO2Br → VO2⁺ + Br + 2 e⁻", "ωB97M-V": 12.15, "PBE0-D3(BJ)": 12.32, "r²SCAN-D4": 12.42, "B2GP-PLYP-D3(BJ)": 12.03, "CCSD(T)": 12.18}], "agreement": {"margin": 0.05, "all methods": {"on_each_member's_sign": {"agree": 3, "disagree": 0}, "on_each_pair's_order": {"agree": 3, "disagree": 0}}, "PBE0-D3(BJ) against ωB97M-V": {"on_each_member's_sign": {"agree": 3, "disagree": 0}, "on_each_pair's_order": {"agree": 3, "disagree": 0}, "mean_difference": 0.177, "mean_absolute_difference_as_percent_of_the_mean_size": 1.6, "mean_absolute_difference_in_changes_between_members_as_percent_of_their_mean_size": 6.2}, "r²SCAN-D4 against ωB97M-V": {"on_each_member's_sign": {"agree": 3, "disagree": 0}, "on_each_pair's_order": {"agree": 3, "disagree": 0}, "mean_difference": 0.337, "mean_absolute_difference_as_percent_of_the_mean_size": 3.0, "mean_absolute_difference_in_changes_between_members_as_percent_of_their_mean_size": 13.5}, "B2GP-PLYP-D3(BJ) against ωB97M-V": {"on_each_member's_sign": {"agree": 3, "disagree": 0}, "on_each_pair's_order": {"agree": 3, "disagree": 0}, "mean_difference": -0.0133, "mean_absolute_difference_as_percent_of_the_mean_size": 0.6, "mean_absolute_difference_in_changes_between_members_as_percent_of_their_mean_size": 8.8}, "CCSD(T) against ωB97M-V": {"on_each_member's_sign": {"agree": 3, "disagree": 0}, "on_each_pair's_order": {"agree": 3, "disagree": 0}, "mean_difference": 0.0967, "mean_absolute_difference_as_percent_of_the_mean_size": 0.9, "mean_absolute_difference_in_changes_between_members_as_percent_of_their_mean_size": 8.3}}}, {"quantity": "the threshold at 0 K of dissociative attachment, with the electron on what remains, in eV", "methods_and_checks": ["A threshold is the least energy that an electron has to bring for the parts at rest, with no barrier or resonance calculated, and a negative one means that the step gives out energy. Single points in PySCF, in a triple-zeta basis with diffuse functions (quadruple zeta for CCSD(T)), on ωB97X-D3(BJ) structures, with a shared spin–orbit shift and, unless the value is vertical, zero-point energy. A member may never have been made. Each ion has the lowest form that any start reached. Other isomers weren't searched for, and may lie lower. Thresholds of attachment aren't checked against measurements."], "members": [{"member": "e⁻ + VBr → V⁻ + Br", "note": "The spin–orbit shift, which is only rough for a transition metal's ions, is 0.15 eV for this value.", "ωB97M-V": 3.14, "PBE0-D3(BJ)": 3.3, "r²SCAN-D4": 3.44, "B2GP-PLYP-D3(BJ)": 3.26, "CCSD(T)": 3.17}, {"member": "e⁻ + VOBr → VO⁻ + Br", "note": "In the reference determinant of CCSD(T), VO⁻ is a mixture of spins (⟨S²⟩ is 2.18, against 2.00 for a pure triplet), which makes CCSD(T) and B2GP-PLYP-D3(BJ) less sure.", "ωB97M-V": 2.69, "PBE0-D3(BJ)": 2.77, "r²SCAN-D4": 2.83, "B2GP-PLYP-D3(BJ)": 2.89, "CCSD(T)": 2.63}, {"member": "e⁻ + VO2Br → VO2⁻ + Br", "note": "ωB97M-V is 0.52 eV from CCSD(T) for this value, so the main value is unsure. CCSD(T) is unsure, since its triples move it by 0.83 eV for this value. Its own record has more doubts.", "ωB97M-V": 1.45, "PBE0-D3(BJ)": 1.56, "r²SCAN-D4": 1.88, "B2GP-PLYP-D3(BJ)": 2.48, "CCSD(T)": 1.97}], "agreement": {"margin": 0.05, "all methods": {"on_each_member's_sign": {"agree": 3, "disagree": 0}, "on_each_pair's_order": {"agree": 3, "disagree": 0}}, "PBE0-D3(BJ) against ωB97M-V": {"on_each_member's_sign": {"agree": 3, "disagree": 0}, "on_each_pair's_order": {"agree": 3, "disagree": 0}, "mean_difference": 0.117, "mean_absolute_difference_as_percent_of_the_mean_size": 4.8, "mean_absolute_difference_in_changes_between_members_as_percent_of_their_mean_size": 4.7}, "r²SCAN-D4 against ωB97M-V": {"on_each_member's_sign": {"agree": 3, "disagree": 0}, "on_each_pair's_order": {"agree": 3, "disagree": 0}, "mean_difference": 0.29, "mean_absolute_difference_as_percent_of_the_mean_size": 12.0, "mean_absolute_difference_in_changes_between_members_as_percent_of_their_mean_size": 17.2}, "B2GP-PLYP-D3(BJ) against ωB97M-V": {"on_each_member's_sign": {"agree": 3, "disagree": 0}, "on_each_pair's_order": {"agree": 3, "disagree": 0}, "mean_difference": 0.45, "mean_absolute_difference_as_percent_of_the_mean_size": 18.5, "mean_absolute_difference_in_changes_between_members_as_percent_of_their_mean_size": 53.8}, "CCSD(T) against ωB97M-V": {"on_each_member's_sign": {"agree": 3, "disagree": 0}, "on_each_pair's_order": {"agree": 3, "disagree": 0}, "mean_difference": 0.163, "mean_absolute_difference_as_percent_of_the_mean_size": 8.4, "mean_absolute_difference_in_changes_between_members_as_percent_of_their_mean_size": 34.3}}}]}